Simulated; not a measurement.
{"film": "amorphous In–Ga–Zn oxide (In:Ga:Zn = 1:3:6)", "defect": "one added H", "series": "Added H atoms in amorphous In–Ga–Zn oxide (In:Ga:Zn = 1:3:6), from site to site", "method": "Plane-wave PAW DFT in our DFT code, at the one k-point (¼, ¼, ¼) and at the film's own fixed lattice. r²SCAN found the structures, with the middle of a smooth cutoff at 330 eV in the searches and then at 540 eV. HSE06, DD-PBE0 and HISS are single points at those structures, at 510 eV. DD-PBE0 has 1/ε∞ = 0.288 of exact exchange, by the film's calculated ε∞, and HISS is a double range-separated hybrid. An even number of electrons was relaxed without spin, and then tested for a lower magnetic state in r²SCAN, but in the hybrids only at saddles with a narrow gap. \"HSE06, relaxed\" is no single point, but has each structure converged again in HSE06. At each charge DFT relaxed starting structures about the site, and for a full shell that stayed there a learned potential proposed more. The lowest form at the site was taken, which needn't be the lowest in the cell. Where hops were searched, it then settled, step by step, into any lower minimum that it reaches with its electrons kept, either over less than 0.2 eV or, if that minimum is no hop away, by a way no higher than its lowest hop. Values are for the settled form unless they say otherwise. H was searched throughout one sphere, of radius 3.5 Å about an O, so its forms lie at different places. At +1 it's a hydroxyl. At −1 it was searched as H⁻ on metal, and separately as a hydroxyl beside two electrons that metals trap within 4.2 Å of the H, and a level takes the lower of those in each method unless it says otherwise. That second search mostly began by drawing two metals together as the O between them made way. It had no learned potential, hops or settling, so how fast its form arises is unknown, and charge 0 wasn't started from it. A formation energy has the Fermi level at the conduction edge, counts O from ½O₂ and H from ½H₂ at rest, and has Kumagai and Oba's correction for a charge's images. A level (q/q′) is the Fermi level at which those charges tie. Levels are counted from the same method's conduction edge in the perfect cell, with its atoms at rest, so a negative one is in the gap and a positive one in the band. That edge is at Γ, from a 2×2×2 mesh. Electrons that spread over more than a quarter of the atoms are the band's, and give no value. Atoms' shares and charges, lengths and harmonic wavenumbers are r²SCAN's. A free energy adds the ideal gas and three modes for each atom that comes or goes, and no other change in the film's vibrations or edges. To see whether the glass itself had relaxed, each full shell's form was undone, with any missing O put back in the best of up to 25 holes. A form one hop away wasn't, and may include such a gain. It's the end of one of the lowest few hops, and others may end lower. In, Ga and Zn count as bonded to O within 2.65, 2.35 and 2.5 Å, and to H within 2.45, 2.2 and 2.25. A bond to O is broken or made if it passes that by 0.15 Å on both sides. Coordinates are in Å from the O, the vacant site, the H or the middle of two H.", "film's_making": "The film is modelled by 8 cubic, periodic and stoichiometric cells of 154 atoms, with no surface and no hydrogen of their own. A learned potential cooled each from a melt, at 10 K/ps from 1,900 to 700 K, at no pressure. r²SCAN relaxed the cells to zero pressure, though a cube keeps a shear stress of about 1 GPa, and aged them: it put a vacancy (neutral, and +2) or a proton at each O, or a hydride beside each metal atom, relaxed, undid that and relaxed again, and kept any form that was over 0.04 eV lower with no O–O or metal–metal bond. A wider search can still find lower ones. A sputtered or ALD film isn't made so, and its structure may differ.", "known_errors": "At 34 sites r²SCAN's search was repeated with twice the effort and another seed. Of their 60 forms, 49 kept their energy within 0.05 eV. Seven came out lower, by up to 0.4 eV (about 30% of r²SCAN's gap), and four higher, by up to 0.75. Forms in five compositions were relaxed again in cells eight times as large, in r²SCAN at the lower cutoff and with no new search. Some bare vacancies then gave their electrons to the band, and fell by 0.4 to 1.5 eV (30% of r²SCAN's gap or more), so the small cell can hold forms that a film wouldn't. They were all three neutral ones whose filled level lay within 0.3 eV of the conduction edge, three of 13 from there to 0.7, and seven of nine at +1 within 0.6, but none of 13 deeper forms. With electrons kept at the defect, 39 levels moved by 0.05 eV (root mean square; 4% of that gap), and 81 formation energies by 0.06, but 20 others, in which more than five atoms move over 0.5 Å, by 0.18 (15%). At the same structures, 16 r²SCAN levels differed in VASP by 0.04 eV, and 40 formation energies by 0.07 (root mean squares; 3 and 5% of the gap). From each method's conduction edge, 29 levels lay on average 0.57 eV higher in r²SCAN than in the RPA with G₀W₀'s edge, and 0.40 higher in HSE06 (19 and 14% of G₀W₀'s gap). DD-PBE0's and HISS's differed from the RPA's by 2 and 5% of it (root mean squares), though their gaps are 17% wider. Those tests were made before the hydroxyl was searched at −1. With about twice the starts its energy stayed within 0.05 eV at 17 of 24 sites, fell at six, by up to 0.3 eV (about 25% of r²SCAN's gap), and rose at one, by 0.4. A site then also starts from the whole cell's other minima, which lowered about one in eight, by a median of 0.3 eV and up to 1.2. Others may be missed by as much. In cells eight times as large, 20 forms with two electrons trapped beside one H were relaxed again too. Five of the nine whose filled level lay over r²SCAN's conduction edge or within 0.3 eV of it gave them to the band, but none of 11 deeper ones. With their electrons kept, their levels moved by 0.05 eV (root mean square; 3% of r²SCAN's gap). With the hydroxyl, 13 r²SCAN levels differed in VASP by 0.02 eV (2% of the gap), and 11 lay on average 0.57 eV over the RPA's, HSE06's 0.36 over, DD-PBE0's 0.04 under and HISS's 0.06 over (19, 12, 1 and 2% of G₀W₀'s gap). The correction for images puts its whole charge at the H, which by a model of two point charges lowers its level by about 0.02 eV.", "lab_check": "We found no measured thermodynamic level or formation energy of this defect in an amorphous film, so those and their trends with composition are unchecked. r²SCAN and HSE06 make H a shallow donor in crystalline ZnO, In₂O₃ and β-Ga₂O₃, as H or muonium is observed to be, while DD-PBE0 and HISS put its (+1/−1) level 0.3 eV under β-Ga₂O₃'s conduction edge. In dense amorphous InGaZnO₄ each method makes the lowest H⁺ stabler than the lowest H⁻ up to the conduction edge, in all eight cells, and in HSE06 no neutral atom was stable at any of 58 sites, as measured carriers and muons imply. A hydroxyl beside two trapped electrons, which was searched after that check, is stabler than the cell's lowest H⁺ at the edge in one of them in DD-PBE0 and HISS, and in none in r²SCAN or HSE06. With no bar set, H⁻'s filled level there (at the 50 or so sites where it stood out from the valence band) was on average 27% shallower in HSE06 than a measured state that grows with H but may be OH's, and 3 to 6% deeper in HISS and DD-PBE0. Five of hydrogen's harmonic wavenumbers in crystalline ZnO and In₂O₃ were 5.3% from measured ones in r²SCAN (root mean square, with the stretches' anharmonicity taken out), which just misses our bar of 5%. HSE06's gap of amorphous InGaZnO₄ is 21% under measured ones, and DD-PBE0's and HISS's are 8 to 9% over.", "cell": {"atoms": "In7 Ga21 Zn42 O84", "side_Å": 12.36, "film's_density_g/cm³": 5.44}, "site": "cell 5, site 132, an O that was chosen at random, apart from its cell's others", "cell's_gap_eV": {"r²SCAN": 1.35, "HSE06": 2.53, "DD-PBE0": 3.6, "HISS": 3.42, "HSE06, relaxed": 2.58}, "calculated_static_permittivity_in_the_correction": 11.7, "charges": [{"charge": "+1", "starting_structures": "54, of which 13 went to another place or bonding", "hydrogen_is": "a hydroxyl", "hydrogen": [{"nearest_O_Å": 1.022, "next_O_Å": 1.51, "between_those_O_Å": 2.53, "nearest_O's_metals": "Ga at 1.87 Å (5 O), Zn at 2.05 Å (4 O)", "Bader_charge_e": 0.63}], "from_the_chosen_site_Å": 3.65, "film's_change": {"furthest_move": "O by 1.20 Å", "move_over_0.5_Å": "2 O and 1 Zn", "bonds_broken": "1 Ga–O and 1 Zn–O", "bonds_made": "1 Zn–O"}, "atoms_within_3.5_Å_xyz": "H 0.00 0.00 0.00; O 0.78 -0.50 0.43; O -1.18 0.77 -0.52; Ga 0.40 -2.32 0.21; Ga -0.21 1.90 -1.65; Zn -1.70 1.44 1.32; Zn 2.71 0.14 0.21; O -0.19 1.10 2.57; Ga 0.22 -0.72 2.77; O -0.75 -2.07 1.88; O 0.31 0.67 -2.93; O 1.63 -2.32 -1.45; Zn 1.73 -0.74 -2.58; O 2.83 0.68 -1.66; Zn 1.47 2.15 2.23; In -2.89 0.35 -1.87", "H's_wavenumbers_cm⁻¹": [2592, 1264, 1050], "formation_energy_eV": {"r²SCAN": -0.89, "HSE06": -0.7, "DD-PBE0": -0.27, "HISS": -0.42, "HSE06, relaxed": -0.67}, "of_which_the_images'_correction_in_r²SCAN_eV": 0.15, "to_add_for_a_free_energy_eV": {"for its H, against 0.05 bar of H₂": {"100 °C": 0.42}}}, {"charge": "0", "searched_without": "any start from the hydroxyl beside trapped electrons, which with one electron may be a form too, and the lowest", "starting_structures": "2, of which 1 trapped their charge elsewhere in the film and 1 gave electrons to the conduction band", "no_form": "r²SCAN found none here, and the hybrids weren't tried."}, {"charge": "−1", "searched_as": "H⁻ on metal", "starting_structures": "45, of which 12 went to another place or bonding and 4 gave electrons to the conduction band", "hydrogen_is": "H on metal", "hydrogen": [{"nearest_O_Å": 2.469, "its_metals": "Zn at 1.58 Å (3 O), In at 2.23 Å (5 O)", "Bader_charge_e": -0.44}], "from_the_chosen_site_Å": 3.19, "film's_change": {"furthest_move": "O by 1.61 Å", "move_over_0.5_Å": "3 O and 2 Zn", "bonds_broken": "4 Zn–O", "bonds_made": "3 Zn–O"}, "atoms_within_3.5_Å_xyz": "H 0.00 0.00 0.00; Zn -0.12 -0.05 -1.57; In -0.42 -0.03 2.19; O 1.28 1.16 1.76; O -1.80 -1.33 1.21; Zn 1.16 2.34 0.28; Ga -1.24 -2.36 -0.19; O 2.51 -1.28 0.35; O -0.90 -1.91 -1.99; O -1.39 1.25 -2.30; O -0.80 2.92 0.04; O 1.38 -0.61 -2.73; Ga 2.80 0.22 1.37; O 1.23 2.45 -1.66; O 0.82 -1.70 2.62; Ga 1.62 -2.67 1.28; Zn -2.43 2.25 0.93; O 0.17 -3.42 0.41", "H's_wavenumbers_cm⁻¹": [1748, 641, 484], "highest_filled_Kohn–Sham_level_with_over_8%_on_H,_where_near_or_over_the_valence_edge_eV": {"r²SCAN": -1.3, "HSE06": -2.34, "DD-PBE0": -3.39, "HISS": -3.18, "HSE06, relaxed": -2.36}, "formation_energy_eV": {"r²SCAN": 1.16, "HSE06": 1.0, "DD-PBE0": 0.53, "HISS": 0.56, "HSE06, relaxed": 0.98}, "of_which_the_images'_correction_in_r²SCAN_eV": 0.11, "to_add_for_a_free_energy_eV": {"for its H, against 0.05 bar of H₂": {"100 °C": 0.29}}}, {"charge": "−1", "searched_as": "a hydroxyl beside two trapped electrons", "starting_structures": "92, of which 22 gave electrons to the conduction band and 6 went to another place or bonding", "hydrogen_is": "a hydroxyl", "hydrogen": [{"nearest_O_Å": 0.974, "next_O_Å": 1.82, "between_those_O_Å": 2.68, "nearest_O's_metals": "Zn at 1.95 Å (4 O), Zn at 2.02 Å (4 O), Zn at 2.30 Å (5 O)", "Bader_charge_e": 0.6}], "trapped_electrons": {"of_the_highest_filled_level": "In with 3 O has 21% (and gains 0.76 e), Ga with 4 O has 12% (and gains 0.41 e)", "closest_of_those_metals": "In–Ga at 2.65 Å, against 3.01 in the perfect film"}, "from_the_chosen_site_Å": 3.12, "film's_change": {"furthest_move": "O by 2.35 Å", "move_over_0.5_Å": "2 O", "bonds_broken": "2 In–O, 2 Ga–O and 1 Zn–O", "bonds_made": "3 Zn–O"}, "atoms_within_3.5_Å_xyz": "H 0.00 0.00 0.00; O -0.76 -0.46 -0.40; O 1.73 -0.18 0.53; O 0.37 2.37 -0.47; Zn -0.98 -0.06 -2.36; Zn -2.56 -0.44 0.37; Zn 1.17 -0.90 2.20; Ga 2.07 -1.56 -0.65; Zn 2.21 1.37 -0.73; Zn -0.61 -2.68 0.22; In 0.25 2.25 1.70; O 0.87 -2.85 -1.10; Zn -1.69 2.52 -1.05; O 2.60 -0.33 -1.95; O 0.12 -2.59 2.04; O -2.53 1.03 -2.04; O -0.08 -0.18 3.43; O -2.52 -2.38 -0.08", "H's_wavenumbers_cm⁻¹": [3505, 968, 665], "trapped_electrons'_Kohn–Sham_level_eV": {"r²SCAN": -0.41, "HSE06": -1.05, "DD-PBE0": -1.99, "HISS": -1.58, "HSE06, relaxed": -1.11}, "formation_energy_eV": {"r²SCAN": 0.7, "HSE06": 0.37, "DD-PBE0": -0.08, "HISS": -0.01, "HSE06, relaxed": 0.34}, "of_which_the_images'_correction_in_r²SCAN_eV": 0.1, "to_add_for_a_free_energy_eV": {"for its H, against 0.05 bar of H₂": {"100 °C": 0.43}}, "relaxed_at_+1,_in_r²SCAN_at_the_lower_cutoff": {"over_the_form_given_at_+1_eV": 0.66, "film's_furthest_atom_from_its_first_place_Å": 2.25}}], "level_(+1/−1)_from_the_conduction_edge_eV": {"r²SCAN": 0.79, "HSE06": 0.53, "DD-PBE0": 0.1, "HISS": 0.2, "HSE06, relaxed": 0.51}, "that_level_with_each_form_at_−1_eV": {"searched as H⁻ on metal": {"r²SCAN": 1.02, "HSE06": 0.85, "DD-PBE0": 0.4, "HISS": 0.49, "HSE06, relaxed": 0.82}, "searched as a hydroxyl beside two trapped electrons": {"r²SCAN": 0.79, "HSE06": 0.53, "DD-PBE0": 0.1, "HISS": 0.2, "HSE06, relaxed": 0.51}}, "stable_charge_at_the_conduction_edge,_before_any_hop": {"r²SCAN": "+1", "HSE06": "+1", "DD-PBE0": "+1", "HISS": "+1", "HSE06, relaxed": "+1"}, "those_methods_agree_on_it": true, "notes": ["At charge +1, it settled outside the places or the bonding that were searched, and the values are for where it went.", "In the first form at −1, the film doesn't go back once the defect is undone, but in r²SCAN stays 0.70 eV over where it began.", "In the second form at −1, the film doesn't go back once the defect is undone, but in r²SCAN stays 0.77 eV over where it began."], "note_on_the_runs": "A run of rough relaxations has up to four, with the time of all and the steps of the longest.", "run_times": ["rough r²SCAN relaxations of a search, in our DFT code, 31 runs (154 to 155 atoms): 31 to 658 s each on 8 vCPUs (AMD EPYC, Intel Xeon).", "relaxations with a learned potential, and not DFT, 2 runs (155 atoms): 6 to 7 s each on one shared H100.", "r²SCAN relaxation and single point, in our DFT code, 6 runs (154 to 155 atoms): 126 to 456 s each on 8 vCPUs (AMD EPYC, Intel Xeon).", "single points in HSE06, DD-PBE0, HISS, with the search for lower states, in our DFT code, 3 runs (154 to 155 atoms): 35 to 50 s each on one H200.", "HSE06 relaxation and single point, in our DFT code, 3 runs (154 to 155 atoms): 19 to 31 s each on one H200.", "r²SCAN force constants by finite differences, in our DFT code, 3 runs (155 atoms): 149 to 853 s each on 8 vCPUs (AMD EPYC, Intel Xeon).", "the molecule H₂ in each method, in our DFT code (2 atoms): 46 s on one H200.", "rough r²SCAN relaxations of a search, in our DFT code, 27 runs (154 to 155 atoms): 81 to 1,741 s each on 4 vCPUs (AMD EPYC, Intel Xeon).", "single points in HSE06, DD-PBE0, HISS, with the search for lower states, in our DFT code (155 atoms): 55 s on one H100.", "HSE06 relaxation and single point, in our DFT code (155 atoms): 22 s on one H100.", "r²SCAN relaxation and single point, in our DFT code (154 atoms): 11 s on one H200.", "single points in r²SCAN, HSE06, DD-PBE0, HISS, with the search for lower states, in our DFT code (154 atoms): 94 s on one H200.", "single points in HSE06, with the search for lower states, in our DFT code (154 atoms): 34 s on one H200."]}